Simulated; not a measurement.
{"formula": "Pd5CdSe", "space_group": "P4/mmm", "property": "band gap", "method": {"name": "HSE06, without phonons or spin–orbit coupling", "program": "dft", "known_error": "In our tests HSE06 closed several narrow gaps, of up to 0.3 eV, and an optical one of 0.75 eV. A zero can also be false where the real crystal has a lower symmetry."}, "notes": ["The calculation keeps the crystal's symmetry, so it could miss a gap that needs orbitals or charges to order, or atoms to pair."], "values": {"band_gap_eV": 0.0}, "structure": {"cell": {"a": 4.027, "c": 7.075}, "sites": [["Pd", "1a", 0, 0, 0], ["Pd", "4i", 0, 0.5, 0.2834], ["Cd", "1c", 0.5, 0.5, 0], ["Se", "1b", 0, 0, 0.5]], "relaxed_in": "r²SCAN", "starting_structure": "a calculated one from the Materials Project"}, "ground_state": {"method": "r²SCAN", "program": "dft", "energy_above_hull_meV_per_atom": 0, "band_gap_eV": 0.0, "magnetic_order": "none"}, "run_times": {"this_property": ["HSE06 single point with band energies (7 atoms, 128 k-points, bands at 10 k-points): 1.9 min on 16 vCPUs (AMD EPYC).", "HSE06 single point (7 atoms, 128 k-points): 24 s on 16 vCPUs (AMD EPYC).", "Together these used 36 vCPU-minutes."]}}